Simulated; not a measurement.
{"series": "Single impacts of O on bare Ru(0001), along the normal, aimed at point 1 of an evenly scattered sequence", "what_changes": "the impact's energy", "about": "These values are gathered from the members' own records, and the series may have further members that aren't given here. A pair of members is compared in the methods that have both. The methods disagree on it if two put it in opposite orders, each by more than any stated margin, and it's otherwise too close to tell if one is within that margin. Signs are counted likewise. A percentage is null where the mean size is within the margin. Agreement between methods doesn't show that they're right.", "quantities": [{"quantity": "the projectile's greatest depth beneath the host's highest atom, in Å", "methods_and_checks": ["Each value is from one trajectory of a neutral atom into a slab at rest, by Born–Oppenheimer dynamics in VASP in the functional that is named. It hasn't been checked against measurements."], "members": [{"member": "5 eV", "note": "Its own record lists a doubt.", "r²SCAN": -1.07}, {"member": "25 eV", "note": "The run in r²SCAN was stopped early, at 79 fs. Its own record lists a doubt.", "r²SCAN": -0.65}]}, {"quantity": "the greatest kinetic energy of any of the slab's atoms, in eV", "methods_and_checks": ["Each value is from one trajectory of a neutral atom into a slab at rest, by Born–Oppenheimer dynamics in VASP in the functional that is named. It hasn't been checked against measurements."], "members": [{"member": "5 eV", "note": "Its own record lists a doubt.", "r²SCAN": 1.98}, {"member": "25 eV", "note": "The run in r²SCAN was stopped early, at 79 fs. Its own record lists a doubt.", "r²SCAN": 6.26}]}, {"quantity": "the potential energy at the step with the greatest force on the projectile, in eV", "methods_and_checks": ["Single points in VASP on structures from one r²SCAN trajectory for each member, counted from the slab at rest and the projectile far away. All the methods share those structures, and what an impact leaves is partly chance, so their agreement doesn't make a jump between members a trend. No such energy has been checked against a measurement."], "members": [{"member": "5 eV", "note": "Its own record lists a doubt.", "r²SCAN": 2.25, "r²SCAN+rVV10": 2.13, "PBEsol": 1.5, "RPBE": 2.85}, {"member": "25 eV", "note": "The run in r²SCAN was stopped early, at 79 fs. Its own record lists a doubt.", "r²SCAN": 12.62, "r²SCAN+rVV10": 12.49, "PBEsol": 11.83, "RPBE": 13.42}], "agreement": {"margin": 0.2, "all methods": {"on_each_member's_sign": {"agree": 2, "disagree": 0}, "on_each_pair's_order": {"agree": 1, "disagree": 0}}, "r²SCAN+rVV10 against r²SCAN": {"on_each_member's_sign": {"agree": 2, "disagree": 0}, "on_each_pair's_order": {"agree": 1, "disagree": 0}, "mean_difference": -0.125, "mean_absolute_difference_as_percent_of_the_mean_size": 1.7, "mean_absolute_difference_in_changes_between_members_as_percent_of_their_mean_size": 0.1}, "PBEsol against r²SCAN": {"on_each_member's_sign": {"agree": 2, "disagree": 0}, "on_each_pair's_order": {"agree": 1, "disagree": 0}, "mean_difference": -0.77, "mean_absolute_difference_as_percent_of_the_mean_size": 10.4, "mean_absolute_difference_in_changes_between_members_as_percent_of_their_mean_size": 0.4}, "RPBE against r²SCAN": {"on_each_member's_sign": {"agree": 2, "disagree": 0}, "on_each_pair's_order": {"agree": 1, "disagree": 0}, "mean_difference": 0.7, "mean_absolute_difference_as_percent_of_the_mean_size": 9.4, "mean_absolute_difference_in_changes_between_members_as_percent_of_their_mean_size": 1.9}}}]}